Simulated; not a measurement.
{"formula": "Nb10Si7", "space_group": "P-31m", "property": "surface energy and work function", "of": {"face": "(0 0 0 1)", "termination": "half a plane of Nb, with 3 Nb at 1.24 Å beneath it as cut"}, "method": {"name": "r²SCAN on a slab", "program": "dft", "known_error": "In our r²SCAN tests, work functions were 0.2 eV too low on average and up to 0.7 (37 faces of 16 crystals), and five elements' mean surface energies within 21% of measurement; compounds' are untested."}, "notes": ["The surface stress is rough: in our test on one face of a metal, it went from 0.8 to 1.9 N/m with the mesh and the thickness.", "The cut leaves half of one plane on each side, and a face that ends in a whole plane can have very different values.", "The cut breaks 27.4 Nb–Nb (2.66 to 3.19 Å) and 23.5 Nb–Si (2.72 to 2.77 Å) bonds per nm², for the two new faces together.", "The slab is bare and stoichiometric. A learned potential (PET-OMat) chose its cut and starting positions, from which r²SCAN relaxed it. A reconstruction may have been missed, and no other thickness was tried."], "structure": {"cell": {"a": 7.682, "c": 5.315}, "sites": [["Nb", "2c", "1/3", "2/3", 0], ["Nb", "2d", "1/3", "2/3", 0.5], ["Nb", "6k", 0.2616, 0, 0.2664], ["Si", "1a", 0, 0, 0], ["Si", "6k", 0.3929, 0, 0.7518]], "relaxed_in": "r²SCAN", "starting_structure": "a guess, made by putting other elements into another crystal's structure, and relaxing or resizing it with learned potentials", "slab": {"atoms": 34, "thickness_A": 10.6, "surface_cell": {"a": 7.68, "b": 7.68, "gamma": 120.0}}}, "values": {"surface_energy_J_per_m2": 2.22, "work_function_eV": 3.51, "tensile_surface_stress_averaged_over_directions_N_per_m": 1.4, "outer_atoms_move_out_from_slab_middle_A": {"Nb": -0.16}}, "ground_state": {"method": "r²SCAN", "program": "dft", "energy_above_hull_meV_per_atom": 47, "magnetic_order": "none"}, "notes_on_the_results": {"notes": ["Another cut of this face gives 2.23 J/m², as the mean of its two sides.", "Another cut of this face gives 2.17 J/m²."]}, "run_times": {"this_property": ["The learned potential PET-OMat, first guess at the structure, which DFT may not use (17 atoms): 7 s on 4 vCPUs (Intel Xeon).", "The learned potential PET-OMat, screening and relaxations of candidate slabs, 3 runs (at most 112 atoms): from 80 s (1 face) to 3.0 min (13 faces) on 16 vCPUs, summing to 6.0 min.", "r²SCAN relaxation in a fixed cell, 5 runs (cell with vacuum): from 23 s (34 atoms, 25 k-points, 6 steps) to 55 s (68 atoms, 15 k-points, 7 steps) on 16 vCPUs, summing to 3.3 min.", "r²SCAN single point, 9 runs: from 15 s (34 atoms, 64 k-points, cell with vacuum) to 71 s (34 atoms, 520 k-points) on 16 vCPUs, summing to 6.2 min.", "Together these used 4.1 vCPU-hours.", "These runs were for 5 cuts of its faces together."]}}